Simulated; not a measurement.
{"formula": "CsBaP3", "space_group": "C2/m", "property": "refractive index and optical absorption", "method": {"name": "r²SCAN+rVV10 by independent particles, moved to HSE06's gap, without excitons, local fields, phonons or spin–orbit coupling", "program": "dft", "known_error": "In our tests on 54 crystals with direct gaps over 1.2 eV, it missed the refractive index measured below the gap by 3% on average, while Abbe numbers were about a quarter too high, and absorption near the edge was often only half the measured."}, "notes": ["Local fields, which are strong in a molecule or a molecular ion, would lower the index most along its bonds, and can halve the birefringence.", "The onsets share the error of HSE06's gap. In our tests on 150 semiconductors to which it gave 1 to 4 eV, HSE06 missed the measured gap by 0.3 eV on average, and was up to about 1 eV too narrow in ionic ones.", "Coordinates of k are in the reciprocal axes of the conventional cell."], "caution": "The crystal's structure or ground state is in some doubt; see the notes after the results.", "structure": {"cell": {"a": 9.476, "b": 8.407, "c": 9.191, "beta": 119.94}, "sites": [["Cs", "4g", 0, 0.2399, 0], ["Ba", "4i", 0.275, 0, 0.4902], ["P", "4i", 0.1769, 0, 0.7701], ["P", "8j", 0.037, 0.218, 0.6366]], "relaxed_in": "r²SCAN+rVV10", "starting_structure": "a guess, made by putting other elements into another crystal's structure, and relaxing or resizing it with learned potentials"}, "values": {"refractive_index_at_long_wavelengths": 2.65, "electronic_permittivity": 7.0, "refractive_index_at_589_nm": 2.97, "refractive_index_at_589_nm_by_polarisation": {"along b": 2.84, "at 4° from c": 2.9, "nearly perpendicular to the bc plane": 3.15}, "birefringence_at_long_wavelengths": 0.239, "birefringence_at_589_nm": 0.307, "abbe_number": null, "onset_of_direct_absorption_at_1_per_μm_eV": 1.48, "onset_above_band_gap_eV": 0.19, "onset_of_direct_absorption_at_10_per_μm_eV": 2.21, "direct_absorption_at_589_nm_per_μm": 5.7, "efficiency_of_an_ideal_solar_cell_0.5_μm_thick_by_direct_absorption_percent": 27.2}, "ground_state": {"method": "r²SCAN+rVV10", "program": "dft", "energy_above_hull_meV_per_atom": 33, "magnetic_order": "none"}, "notes_on_the_results": {"notes": ["Every transition is moved up by 0.46 eV, which makes the least direct gap 1.45 eV, as in HSE06. The band gap in HSE06 is 1.29 eV, and without phonons nothing is absorbed between the two.", "The transition across r²SCAN+rVV10's least direct gap, at a point near k = (0, 0.72, 0.5), is weak: its Kane energy 2|p|²/m is 0.14 eV, as a mean over polarisations. The first transition at that point whose mean Kane energy is 1 eV or more lies 1.86 eV higher.", "Some polarisation reaches 1 per μm at 1.45 eV, and at 1.54 eV all of them do, a spread of 0.09 eV. The first polarisation lies at 24° from a and the last perpendicular to the ab plane, 67° apart.", "Up to 8 eV, the mean ε₂, smoothed by 0.1 eV, has peaks of 3.0 at 2.4 eV, 11 at 4.8 eV and 7.2 at 7.1 eV.", "Light of 589 nm lies above the direct gap, so the index there is the real part of a complex one, which we haven't tested and which can change fast with the wavelength. The mean index doesn't rise from 656 nm to 486, where it is 2.82 and 2.74, so it has no Abbe number.", "Sunlight (AM1.5G) offers 36.1 mA/cm² above the band gap of 1.29 eV, of which a film 500 nm thick on a mirror, with no reflection at its front, absorbs 29.8 by direct transitions. With only the radiative loss of a perfect absorber with that gap, a film's efficiency would be 27.2%.", "The remaining notes are on the crystal's structure and ground state.", "At its size, the gap in r²SCAN+rVV10 is typically 20 to 40% too narrow, by our tests, and can be under half the real one."]}, "run_times": {"this_property": ["HSE06 single point with band energies (10 atoms, 63 k-points, bands at 9 k-points): 48 s on 16 vCPUs (Intel Xeon).", "r²SCAN+rVV10 single point with independent-particle optics (10 atoms, 128 k-points, 64-point k-mesh for the optics, 100 bands, k·p interpolation between the k-points): 25 s on 16 vCPUs (Intel Xeon).", "r²SCAN+rVV10 single point with independent-particle optics (10 atoms, 128 k-points, 1 k-point for the optics, 27 empty bands): 14 s on 16 vCPUs (Intel Xeon).", "Together these used 23 vCPU-minutes."]}}